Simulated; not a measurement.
{"property": "formation energy and charge levels of a defect in a 2D semiconductor or insulator", "host": "monolayer SnS₂ (1T)", "formula": "SnS2", "defect": "an adatom of Mo", "symbol": "Mo_ad", "series": ["Adatoms on monolayer SnS₂, with what is put in changing", "Monolayers with Mo as an adatom, with the host changing"], "method": "Plane-wave PAW DFT in our DFT code, on a free-standing monolayer that repeats only in its plane, with no symmetry and no vibrations. r²SCAN+rVV10 made 86 rough relaxations in a cell of 36 sites at one k-point, from different sites, remade bonds, random moves and net spins, and from the lowest neutral shapes among 120 relaxations in a learned potential. The search had no starts from the learned potential PET-MAD. In 3,051 other cases its starts gave a neutral form over 0.1 eV (4% of a typical gap) below the other first starts' in 1.0%, and such a form of another defect in 2.4%. That test covered only neutral states. r²SCAN+rVV10 relaxed the lowest few at each charge in the main cell of 108 sites at Γ, and HSE06, which has no dispersion here, relaxed the lowest few of those, and each charge's shape at the next. r²SCAN+rVV10 also tried HSE06's lowest. rev-vdW-DF2 relaxed only r²SCAN+rVV10's lowest, or failing that HSE06's. Each of these three functionals has its own lattice, which is held. Forces were brought under 0.025 eV/Å. The charges from −2 to +2 were tried. The screened hybrid is a single point on HSE06's structure. It is r²SCAN with a share of exact exchange that follows the sheet's calculated screening, from 13% at short range to 100% at long range. Spin–orbit coupling is only in the values that name it, which are single points with any moment along the normal. Each listed charge's lowest state in the main cell was tested by our DFT code's search for lower electronic states. A charged cell is corrected to a lone defect by our own form of the dielectric-slab correction (after Komsa and others, Phys. Rev. X 4, 031044), with r²SCAN+rVV10's static polarisabilities and the far atoms' potentials.", "lab_check_and_known_error": "This kind missed its lab check for levels, sites and ionisation energies, and passed it for the type of doping. The levels were measured by tunnelling in Mo and W dichalcogenides on substrates, while these sheets are free, and are themselves uncertain by 0.1 to 0.35 eV. With spin–orbit shifts added, HSE06's one-electron levels missed 21 measured depths by 0.30 eV on average (14% of the gap, against a mark of 10%), mostly by being shallower, and ordered 87% of clearly different pairs rightly. Its charge transition levels missed 12 by 0.29 eV (15%), the screened hybrid's by 0.27 (14%), and both ordered only 55% rightly. HSE06 had the measured type of doping in 24 of 26 cases, and the site, shape or spin in 10 of 14, some of them measured on thicker crystals, and two hosts' ionisation energies missed by 3% on average. Before doubtful measurements were set aside those were 25 of 29, 10 of 15 and, for three hosts, 6%. No formation energy was checked against a measurement. In r²SCAN+rVV10, and mostly in Mo and W dichalcogenides, a cell about twice as large moved formation energies and levels by 0.02 eV on average (under 1% of the mean energy or gap), though a shallow carrier's can move by 0.2. In that functional VASP repeated 49 formation energies to 0.02 eV on average (0.7% of their mean size), and 99 levels to under 0.01 eV (0.3% of the gap). In 59 cases from across this kind, a search with three times the starts found an HSE06 state that was over 0.1 eV lower (4% of a typical gap) at 10 of 195 charges, by up to 0.85 eV, though at none in a Mo or W dichalcogenide.", "definitions": "A defect counts as named while its guests stay near their sites and no other atom leaves its own by most of a bond. Other defects of the same atoms, such as swaps, weren't searched in full. Charge transition levels are thermodynamic, between the lowest shapes and spins found at each charge, and include the weakly screened energy of charging a sheet in vacuum. Of the band gaps, only the screened hybrid's and G₀W₀'s have that energy too, so a level just beyond another method's edge (a negative depth) can be inside a free sheet's gap. The screened hybrid's depths can be a few tenths of an eV too large, as its gap is mostly wider than G₀W₀'s and lacks spin–orbit coupling. A substrate or a dielectric would narrow the gap, and make donors and acceptors shallower. A carrier spreads over the cell if its mean weight on the outer half of the atoms is over 60% of that on all. A charge that is only such a carrier isn't counted, and a method that doesn't hold a charge has no value for its levels. A defect that is positive at mid-gap acts as a donor, and one that is negative as an acceptor, while a neutral one may still be a deep trap. There two charges are given where a level lies within 0.1 eV, and a neutral defect's spread carrier counts as given up. The screening length is 2π times the in-plane polarisability. One-electron levels are Kohn–Sham eigenvalues above that method's valence band, aligned by the far atoms with no charge correction. They're among the ten bands on either side of the last filled one, less those that spread over the cell. Without spin or spin–orbit coupling each holds two electrons. HSE06's solid reservoirs have r²SCAN+rVV10's cells, which are scaled to its own minimum unless they hold layers, chains or molecules. In a limit that is rich in one of the host's elements, the monolayer sets the other's, and no further compound is considered. A method in which the monolayer is unstable against its elements has no such limits. Heights count from the bent sheet, and nearest atoms are in Å from the defect's middle, with z along the normal. Moments are Hirshfeld's. A small v is a vacancy.", "notes": ["Mo_ad(-1) is counted, in r²SCAN+rVV10 and the runs that start from it, with a net spin of 3 μB.", "At the charge -2, HSE06 didn't hold a further electron at the defect.", "The charge +3 wasn't tried, and may be stable too."], "host_values": {"lattice_constants_Å": {"HSE06": [3.66], "r²SCAN+rVV10": [3.655], "rev-vdW-DF2": [3.683]}, "bonds_in_HSE06_Å": {"Sn–S": [2.56]}, "band_gap_eV": {"HSE06": 2.52, "screened hybrid": 3.58, "r²SCAN+rVV10": 1.95, "rev-vdW-DF2": 1.48, "r²SCAN+rVV10 with spin–orbit coupling": 1.96, "G₀W₀ from r²SCAN, on HSE06's structure": 3.38}, "valence_band_from_the_vacuum_eV": {"HSE06": -7.44, "screened hybrid": -8.03, "r²SCAN+rVV10": -7.11, "rev-vdW-DF2": -6.95, "r²SCAN+rVV10 with spin–orbit coupling": -7.11}, "static_screening_length_in_r²SCAN+rVV10_Å": 46.2, "carriers_trapped_by_the_perfect_sheet": {"about": "In the same cells and methods, the sheet with no defect was searched for a pair of holes or of electrons that traps itself, from joined atoms and broken bonds, and in HSE06 for a single carrier, from a few distortions. A positive depth means that they are lower trapped than in the band, and a negative one that the state is metastable. No barrier to trapping was calculated, and none of this was checked against a measurement.", "states": [{"carriers": "two holes", "structure_in_HSE06": "Of the host's atoms, these have drawn together: S–S from 3.66 to 2.11 Å. Of the host's atoms, these have drawn apart: S–Sn from 2.56 to 3.73 Å and S–Sn from 2.56 to 3.74 Å. The sheet bends by 0.2 Å across the cell.", "transition": "(+2/0)", "above_the_valence_band_eV": {"HSE06": 0.08, "screened hybrid": 0.51, "r²SCAN+rVV10": -0.37}}]}, "formation_energy_eV_per_formula_unit": {"HSE06": -1.36, "r²SCAN+rVV10": -1.38, "rev-vdW-DF2": -1.11}}, "formation_energy_when_neutral_eV": {"caution": "Some of these results are doubtful; see the notes after them.", "from bcc Mo": {"HSE06": 1.99, "r²SCAN+rVV10": 2.1, "rev-vdW-DF2": 1.81}, "notes_on_the_results": {"caution": ["At the charge 0 the adatom has sunk in and pushed the atom under it towards the other face, nearly as a split interstitial, so this isn't a plain adatom's value."]}}, "energy_released_as_the_free_neutral_atom_joins_the_sheet_eV": {"HSE06": 3.27, "r²SCAN+rVV10": 3.88, "rev-vdW-DF2": 4.95}, "charge_with_the_Fermi_level_at_mid_gap": {"HSE06": "+1", "screened hybrid": "+1", "r²SCAN+rVV10": "+1", "rev-vdW-DF2": "+1"}, "charges_stable_within_the_gap": {"HSE06": [2, 1, 0], "screened hybrid": [2, 1, 0, -1]}, "charge_transition_levels": [{"transition": "(+2/+1)", "caution": "Some of these results are doubtful; see the notes after them.", "from_the_vacuum_eV": {"HSE06": -6.56, "screened hybrid": -6.65, "r²SCAN+rVV10": -6.6, "rev-vdW-DF2": -6.68, "r²SCAN+rVV10 with spin–orbit coupling": -6.59}, "above_the_valence_band_eV": {"HSE06": 0.88, "screened hybrid": 1.38, "r²SCAN+rVV10": 0.52, "rev-vdW-DF2": 0.26, "r²SCAN+rVV10 with spin–orbit coupling": 0.52}, "below_the_conduction_band_eV": {"HSE06": 1.65, "screened hybrid": 2.21, "r²SCAN+rVV10": 1.44, "rev-vdW-DF2": 1.22, "r²SCAN+rVV10 with spin–orbit coupling": 1.44}, "notes_on_the_results": {"caution": ["At the charges +2 and +1 the adatom has sunk in and pushed the atom under it towards the other face, nearly as a split interstitial, so this isn't a plain adatom's value."]}}, {"transition": "(+1/0)", "caution": "Some of these results are doubtful; see the notes after them.", "from_the_vacuum_eV": {"HSE06": -5.64, "screened hybrid": -5.69, "r²SCAN+rVV10": -5.76, "rev-vdW-DF2": -5.97, "r²SCAN+rVV10 with spin–orbit coupling": -5.75}, "above_the_valence_band_eV": {"HSE06": 1.81, "screened hybrid": 2.34, "r²SCAN+rVV10": 1.36, "rev-vdW-DF2": 0.97, "r²SCAN+rVV10 with spin–orbit coupling": 1.36}, "below_the_conduction_band_eV": {"HSE06": 0.72, "screened hybrid": 1.25, "r²SCAN+rVV10": 0.6, "rev-vdW-DF2": 0.51, "r²SCAN+rVV10 with spin–orbit coupling": 0.6}, "notes_on_the_results": {"caution": ["At the charges +1 and 0 the adatom has sunk in and pushed the atom under it towards the other face, nearly as a split interstitial, so this isn't a plain adatom's value."]}}, {"transition": "(0/-1)", "caution": "Some of these results are doubtful; see the notes after them.", "from_the_vacuum_eV": {"HSE06": -4.64, "screened hybrid": -4.62, "r²SCAN+rVV10": -4.99, "rev-vdW-DF2": -5.33, "r²SCAN+rVV10 with spin–orbit coupling": -4.99}, "above_the_valence_band_eV": {"HSE06": 2.8, "screened hybrid": 3.41, "r²SCAN+rVV10": 2.12, "rev-vdW-DF2": 1.62, "r²SCAN+rVV10 with spin–orbit coupling": 2.12}, "below_the_conduction_band_eV": {"HSE06": -0.28, "screened hybrid": 0.18, "r²SCAN+rVV10": -0.17, "rev-vdW-DF2": -0.13, "r²SCAN+rVV10 with spin–orbit coupling": -0.17}, "notes_on_the_results": {"caution": ["The defect overlaps its images, so this value depends on the cell's size. In r²SCAN+rVV10 it moves by +0.17 eV from Γ to the zone's boundary. At the charges 0 and -1 the adatom has sunk in and pushed the atom under it towards the other face, nearly as a split interstitial, so this isn't a plain adatom's value. At the charge -1, r²SCAN+rVV10 has another shape or spin than HSE06, and rev-vdW-DF2 starts from that. At the charge -1 the carrier is lower when spread over the cell in HSE06, where a higher state that holds it is counted."]}}], "agreement_of_the_methods": "HSE06, r²SCAN+rVV10 and rev-vdW-DF2 agree on the sign of the formation energy from the elements, and span 0.29 eV, or 14% of the largest. HSE06, screened hybrid, r²SCAN+rVV10 and rev-vdW-DF2 agree on its charge at mid-gap. From the vacuum, the 4 functionals' (+2/+1) levels span 0.12 eV, or 5% of HSE06's gap. From the vacuum, the 4 functionals' (+1/0) levels span 0.33 eV, or 13% of HSE06's gap. From the vacuum, the 4 functionals' (0/-1) levels span 0.71 eV, or 28% of HSE06's gap.", "states": [{"charge": 2, "method": "HSE06", "net_spin_μB": 2, "structure": "One Mo lies 0.56 Å beyond the sheet's outer plane of atoms, in line with a site of Sn along the normal, with 3 S at 2.29 Å and 1 Sn at 2.62 Å. Of the host's atoms, these have drawn apart: S–Sn from 2.56 to 3.24 Å (×3).", "largest_moments_μB": ["Mo 1.59", "S 0.07", "S 0.07", "S 0.07"], "Bader_charges_e": ["Mo +1.18"], "one_electron_levels_in_the_gap_eV": {"HSE06": ["0.41 (×2): up, filled, 53% on S, 41% on Mo, 6% on Sn", "2.15 (×2): up, empty, 57% on S, 25% on Sn, 18% on Mo", "2.27 (×2): down, empty, 60% on S, 30% on Sn, 10% on Mo"], "r²SCAN+rVV10 with spin–orbit coupling": ["0.52 (×2): filled", "1.57 (×2): empty", "1.69 (×2): empty", "1.91 (×2): empty"]}, "charge_correction_eV": 2.52, "nearest_atoms": ["Mo 0.00 0.00 1.96", "S 1.96 -1.13 1.65", "S 0.00 2.27 1.65", "S -1.97 -1.14 1.65", "Sn 0.00 0.00 -0.66"]}, {"charge": 1, "method": "HSE06", "net_spin_μB": 3, "structure": "One Mo lies 0.49 Å beyond the sheet's outer plane of atoms, in line with a site of Sn along the normal, with 3 S at 2.32 and 2.35 (×2) Å and 1 Sn at 2.62 Å. Of the host's atoms, these have drawn apart: S–Sn from 2.56 to 3.20 Å, S–Sn from 2.56 to 3.35 Å and S–Sn from 2.56 to 3.36 Å.", "largest_moments_μB": ["Mo 2.20", "S 0.10", "S 0.10", "S 0.08"], "Bader_charges_e": ["Mo +1.08"], "one_electron_levels_in_the_gap_eV": {"HSE06": ["0.44: up, filled, 48% on S, 46% on Mo, 6% on Sn", "0.52: up, filled, 50% on S, 43% on Mo, 7% on Sn", "1.36: up, filled, 51% on S, 35% on Mo, 14% on Sn", "2.33: up, empty, 60% on S, 29% on Sn, 12% on Mo", "0.08: down, filled, 58% on S, 24% on Mo, 18% on Sn", "2.35: down, empty, 62% on S, 32% on Sn, 6% on Mo"], "r²SCAN+rVV10 with spin–orbit coupling": ["0.57: filled", "0.64: filled", "1.32: filled", "1.74 (×2): empty"]}, "charge_correction_eV": 0.66, "nearest_atoms": ["Mo 0.00 0.00 1.90", "S -1.99 -1.16 1.62", "S 1.90 -1.35 1.64", "S -0.21 2.33 1.65", "Sn -0.09 -0.06 -0.72"], "next_states_found": [{"higher_by_eV": {"HSE06": 0.24}, "net_spin_μB": 1, "structure": "One Mo lies 0.58 Å beyond the sheet's outer plane of atoms, in line with a site of Sn along the normal, with 3 S at 2.30 and 2.32 (×2) Å and 1 Sn at 2.61 Å. Of the host's atoms, these have drawn apart: S–Sn from 2.56 to 3.11 Å and S–Sn from 2.56 to 3.22 Å (×2)."}]}, {"charge": 0, "method": "HSE06", "net_spin_μB": 4, "structure": "One Mo lies 0.47 Å beyond the sheet's outer plane of atoms, in line with a site of Sn along the normal, with 3 S at 2.36 Å and 1 Sn at 2.62 Å. Of the host's atoms, these have drawn apart: S–Sn from 2.56 to 3.33 Å (×3).", "largest_moments_μB": ["Mo 2.56", "S 0.12", "S 0.12", "S 0.12", "Sn 0.06", "Sn 0.06", "Sn 0.06"], "Bader_charges_e": ["Mo +1.00"], "one_electron_levels_in_the_gap_eV": {"HSE06": ["0.66 (×2): up, filled, 49% on Mo, 45% on S, 7% on Sn", "1.77 (×2): up, filled, 51% on S, 32% on Mo, 18% on Sn", "0.25: down, filled, 56% on S, 24% on Mo, 20% on Sn"], "r²SCAN+rVV10 with spin–orbit coupling": ["0.03: filled", "0.69: filled", "0.73: filled", "1.55 (×2): filled"]}, "nearest_atoms": ["Mo 0.00 0.00 1.88", "S 0.00 2.34 1.63", "S 2.03 -1.17 1.63", "S -2.03 -1.17 1.63", "Sn 0.00 0.00 -0.73"], "next_states_found": [{"higher_by_eV": {"HSE06": 0.12}, "net_spin_μB": 2, "structure": "One Mo lies 0.47 Å beyond the sheet's outer plane of atoms, in line with a site of Sn along the normal, with 3 S at 2.28 and 2.33 (×2) Å and 1 Sn at 2.62 Å. Of the host's atoms, these have drawn apart: S–Sn from 2.56 to 3.18 Å, S–Sn from 2.56 to 3.36 Å and S–Sn from 2.56 to 3.37 Å."}, {"higher_by_eV": {"HSE06": 0.44}, "net_spin_μB": 0, "structure": "One Mo lies 0.63 Å beyond the sheet's outer plane of atoms, in line with a site of Sn along the normal, with 3 S at 2.31 Å and 1 Sn at 2.58 Å. Of the host's atoms, these have drawn apart: S–Sn from 2.56 to 3.07 Å (×3)."}]}, {"charge": -1, "method": "HSE06", "net_spin_μB": 1, "structure": "One Mo lies 0.46 Å beyond the sheet's outer plane of atoms, in line with a site of Sn along the normal, with 3 S at 2.15 and 2.33 (×2) Å and 1 Sn at 2.62 Å. Of the host's atoms, these have drawn apart: S–Sn from 2.56 to 3.35 Å, S–Sn from 2.56 to 3.39 Å and S–Sn from 2.56 to 3.40 Å.", "largest_moments_μB": ["Mo 1.38", "S -0.13", "Sn -0.09", "Sn -0.08", "S 0.06", "S 0.06"], "Bader_charges_e": ["Mo +1.09"], "one_electron_levels_in_the_gap_eV": {"HSE06": ["0.75: up, filled, 48% on Mo, 46% on S, 6% on Sn", "1.03: up, filled, 47% on S, 42% on Mo, 11% on Sn", "1.76: up, filled, 61% on S, 31% on Sn, 8% on Mo", "0.03: down, filled, 72% on S, 15% on Mo, 14% on Sn", "1.66: down, filled, 63% on S, 33% on Sn", "1.75: down, filled, 59% on S, 27% on Sn, 14% on Mo"], "r²SCAN+rVV10 with spin–orbit coupling": ["0.01: filled", "0.73: filled", "0.78: filled", "1.55: filled", "1.64: filled", "1.75: filled"]}, "charge_correction_eV": 0.53, "nearest_atoms": ["Mo 0.00 0.00 1.88", "S -1.85 -1.10 2.00", "S 1.89 -1.34 1.66", "S -0.22 2.31 1.66", "Sn -0.18 -0.10 -0.73"]}], "lowest_neutral_shapes_of_the_search": [{"method": "r²SCAN+rVV10, roughly, in the small cell", "above_the_lowest_eV": 0.0, "net_spin_μB": 2, "structure": "One Mo lies 0.48 Å beyond the sheet's outer plane of atoms, in line with a site of Sn along the normal, with 3 S at 2.30 Å and 1 Sn at 2.62 Å. Of the host's atoms, these have drawn apart: S–Sn from 2.57 to 3.20 Å and S–Sn from 2.57 to 3.36 Å (×2)."}, {"method": "r²SCAN+rVV10, roughly, in the small cell", "above_the_lowest_eV": 0.28, "net_spin_μB": 0, "structure": "One Mo lies 0.61 Å beyond the sheet's outer plane of atoms, in line with a site of Sn along the normal, with 3 S at 2.29 (×2) and 2.32 Å and 1 Sn at 2.58 Å. Of the host's atoms, these have drawn apart: S–Sn from 2.57 to 3.13 Å (×2) and S–Sn from 2.57 to 3.14 Å."}, {"method": "r²SCAN+rVV10, roughly, in the small cell", "above_the_lowest_eV": 1.81, "net_spin_μB": 6, "structure": "One Mo lies 1.43 Å beyond the sheet's outer plane of atoms, in line with a site of S on the sheet's far side along the normal, with 3 S at 2.44 Å."}], "run_times": ["r²SCAN+rVV10 single point in our DFT code (36 atoms): 12 s on 4 vCPUs (AMD EPYC).", "r²SCAN+rVV10 rough relaxations of the search, up to eight in turn, in our DFT code, 19 runs (37 atoms): 45 to 1,686 s each on 4 vCPUs (AMD EPYC 9755).", "relaxations with a learned potential, and not DFT (37 atoms): 4 s on one shared H100.", "r²SCAN+rVV10 single point in our DFT code, 6 runs (108 to 109 atoms): 27 to 148 s each on 16 vCPUs (AMD EPYC, AMD EPYC 9755, Intel Xeon 6975P-C, Intel Xeon Platinum 8488C).", "r²SCAN+rVV10 relaxation in our DFT code, 17 runs (109 atoms): 114 to 467 s each on 16 vCPUs (AMD EPYC 9755, Intel Xeon Platinum 8488C).", "HSE06 single point in our DFT code (108 atoms): 14 s on one H100.", "HSE06 relaxation in our DFT code, 13 runs (109 atoms): 16 to 25 s each on one H100.", "HSE06 search for a lower electronic state in our DFT code, 4 runs (109 atoms): 27 to 29 s each on one H100.", "r²SCAN+rVV10 search for a lower electronic state in our DFT code, 4 runs (109 atoms): 264 to 317 s each on 16 vCPUs (AMD EPYC 9755, Intel Xeon 6975P-C).", "screened hybrid single point in our DFT code (108 atoms): 26 s on one H200.", "screened hybrid single point with a search for a lower electronic state in our DFT code, 4 runs (109 atoms): 77 to 100 s each on one H100.", "rev-vdW-DF2 single point in our DFT code (108 atoms): 23 s on 16 vCPUs (AMD EPYC).", "rev-vdW-DF2 relaxation with a search for a lower electronic state in our DFT code, 4 runs (109 atoms): 279 to 304 s each on 16 vCPUs (AMD EPYC 9755).", "r²SCAN+rVV10 spin–orbit single point in our DFT code (108 atoms): 13 s on one H200.", "r²SCAN+rVV10 spin–orbit single point with a search for a lower electronic state in our DFT code, 4 runs (109 atoms): 25 to 32 s each on one H100."]}